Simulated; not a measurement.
{"formula": "LaCo4Ga6", "space_group": "P-6m2", "property": "Bader charges", "method": {"name": "r²SCAN, with Bader's analysis of the density", "program": "our DFT code", "known_error": "In our tests on over 100 crystals, our DFT code's and VASP's mean charges of an element differed by 0.01 e in the median, and by about 0.3 e at most, in perchlorates, where our DFT code's match a calculation with all the electrons."}, "notes": ["Sites are numbered by element in the order of the structure's list, and are given only where an element's atoms differ by 0.05 e or more.", "A Bader charge is not an oxidation state: in a salt it's usually smaller, and in an alloy it also counts how the atoms share the space.", "Our own script averages the atoms' charges, and gives any maximum of the density on a bond between two like atoms of a non-metal or metalloid to those atoms.", "Electrons between the atoms, as in an electride, count as an atom's unless the density has a maximum there.", "The remaining notes are on the crystal's structure and ground state.", "r²SCAN puts the magnetic metals Cr, Fe and Co too low in energy beside many of their compounds, so one that has been made can seem unstable, most of all where that element is among its competing phases.", "r²SCAN can give a metal moments that are too large, or that the real one lacks, and can choose the wrong order."], "caution": "The crystal's structure or ground state is in some doubt; see the notes after the results.", "structure": {"cell": {"a": 6.929, "c": 4.038}, "sites": [["La", "1a", 0, 0, 0], ["Co", "1c", "1/3", "2/3", 0], ["Co", "3k", 0.7809, 0.2191, 0.5], ["Ga", "3j", 0.5309, 0.4691, 0], ["Ga", "3k", 0.2018, 0.7982, 0.5]], "relaxed_in": "r²SCAN", "starting_structure": "a calculated one from the Alexandria database"}, "values": {"mean_charges_e": {"La": 1.48, "Co": -0.44, "Ga": 0.05}, "charges_of_unlike_sites_e": {"Co1": -0.65, "Co2": -0.38, "Ga1": 0.14, "Ga2": -0.04}, "mean_basin_volumes_Å3": {"La": 21.4, "Co": 14.0, "Ga": 15.1}}, "ground_state": {"method": "r²SCAN", "program": "our DFT code", "energy_above_hull_meV_per_atom": 146, "magnetic_order": "antiferromagnetic"}, "notes_on_the_results": {"notes": ["The remaining notes are on the crystal's structure and ground state.", "In its magnetic order, a distortion strains the crystal by up to 0.5% and shifts atoms by up to 0.05 Å, which is averaged out in the structure that is given."]}, "run_times": {"this_property": ["Our DFT code, r²SCAN single point with Bader charges (22 atoms, 384 k-points, spin-polarised): 15 min on 32 vCPUs (Intel Xeon)."]}}